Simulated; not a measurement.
{"formula": "Cu2HgSiTeS3", "space_group": "Cm", "property": "band gap under pressure", "method": {"name": "r²SCAN, from cells of slightly less and more volume with the shape and atoms relaxed, at 0 K", "program": "dft", "known_error": "In our tests of r²SCAN on nine mostly stiff crystals without moments, the gap's dE/d ln V was on average 1.0 eV from the measured one and its dE/dP 7 meV per GPa, though a soft crystal's error per GPa can be many times that."}, "notes": ["The slopes leave out spin–orbit coupling, which can change them.", "The remaining notes are on the crystal's structure and ground state.", "r²SCAN puts Cu's and Ag's filled d levels too high, so such a compound's gap is typically 0.6 to 1.1 eV too narrow, and can close."], "structure": {"cell": {"a": 8.026, "b": 7.975, "c": 6.559, "beta": 125.86}, "sites": [["Cu", "4b", 0, 0.2242, 0], ["Hg", "2a", 0.4974, 0, 0.4831], ["Si", "2a", 0.9566, 0, 0.454], ["Te", "2a", 0.341, 0, 0.7563], ["S", "2a", 0.8876, 0, 0.7272], ["S", "4b", 0.348, 0.2834, 0.2122]], "relaxed_in": "r²SCAN", "starting_structure": "a calculated one from the Open Quantum Materials Database"}, "values": {"gap_slope_with_pressure_meV_per_GPa": 37.0, "gap_slope_with_log_volume_eV": -2.55, "least_direct_gap_slope_with_log_volume_eV": -2.45, "hydrostatic_bulk_modulus_GPa": 68.7}, "ground_state": {"method": "r²SCAN", "program": "dft", "energy_above_hull_meV_per_atom": 91, "band_gap_eV": 0.52, "band_gap_with_spin_orbit_eV": 0.52, "magnetic_order": "none"}, "notes_on_the_results": {"notes": ["With 2% less and more volume (steps of 0.02 in ln V), and the shape and atoms relaxed, the pressure changes by +1.45 and −1.30 GPa, which is a bulk modulus of 68.7 GPa. Each 1% of volume changes a by 0.29%, b by 0.39% and c by 0.29%, and the angles too.", "The r²SCAN gap changes by +52 meV when squeezed and by −49 meV when stretched, so dE/d ln V is −2.55 eV and dE/dP is 37.0 meV per GPa.", "The least direct gap changes by +50 meV when squeezed and by −48 meV when stretched, so its dE/d ln V is −2.45 eV and its dE/dP is 35.6 meV per GPa."]}, "run_times": {"this_property": ["r²SCAN relaxation in a fixed cell, 7 runs (8 atoms, 245 k-points): from 14 s (2 steps) to 28 s (6 steps) on 16 vCPUs (AMD EPYC), summing to 2.7 min.", "r²SCAN single point with band energies, 3 runs (8 atoms, 128 k-points, bands at 75 k-points): 22 to 24 s each on 4 vCPUs (AMD EPYC), summing to 69 s.", "Together these used 48 vCPU-minutes."]}}